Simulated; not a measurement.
{"material": "amorphous Al₂O₃ on Si", "family": "amorphous oxides melted in DFT on cubic channels", "design": {"channel": "Si", "host": "Al", "guest": null, "share": 0.2, "nitrogen": 0}, "what": "one periodic stack of amorphous Al₂O₃ and Si(001), with two interfaces", "formula": "Al54O97Si88", "method": "A stack is periodic, with two abrupt interfaces on Si(001), and has no native oxide, interlayer, hydrogen or fixed charge. The insulator has just enough extra anions to take the electrons of the faces' cut bonds. The insulator was first melted and quenched between the faces by the learned potential PET-MAD. It was melted again by Langevin dynamics in r²SCAN (420 eV, Γ point, steps of 3 fs, every mass set to 25 u), for 3.6 ps at 4500 K, and cooled over 8.1 ps. The channel was held as the potential had left it, and its outer three planes were freed below 1100 K. Then r²SCAN relaxed it for up to about eight steps at one k-point, with the channel's inner planes held, and lined up the two sides by the potentials at their atoms. The insulator's edges are medians over 6 cells of the glass alone, which PET-MAD quenched and r²SCAN relaxed. They are from PBE0 with 1/ε∞ of exact exchange, in one snapshot of PET-MAD's zero-point and 300 K vibrations. The channel's edges are HSE06's at r²SCAN's lattice, with the valence edge raised as spin–orbit coupling raises r²SCAN's. The code is our DFT code, but for the channel's lattice and spin–orbit shift and the glass's ε∞, which are VASP's.", "check_against_measurements": {"summary": "This method failed its check, on eight pairs whose measured values were already known, all by internal photoemission in one group. The insulator's conduction edge over the channel's valence edge was 0.46 eV off about its mean miss (root mean square), where 0.35 was asked. The same stacks gave about 0.6 without the DFT melt, and one value for every pair would give 0.22. The edge lay 0.4 eV too low on silicon, on average, with ZrO₂'s 0.9 eV too low, and 0.4 eV too high on Ge and GaAs. Barriers for holes weren't scored. The channel's gap, which the barrier for electrons subtracts, is unchecked, as are the density, the permittivity and the bonds.", "properties": {}}, "caveats": ["The channel's faces keep much of the shape that the potential gave them. In trials, about three quarters of silicon's bonds to the insulator outlasted the DFT melt, and a third of Ge's and GaAs's. A silica-rich glass may melt only in part, as half or more of a silica layer's bonds outlasted it too.", "A stack has a gap if r²SCAN gives it over 0.3 eV at its one k-point. The others are averaged in, and the mean is unsound if they are the majority.", "By our own rule, a cell is partly crystallised if its cations' strongest Bragg peak is over half a perfect crystal's. Glassy ones have 0.15 to 0.4 of it, and some lie between.", "The hybrid's gaps of these glasses can miss those of real films by about 2 eV either way. Silica's is 9.9 eV against a measured 8.9 (Afanas'ev and Stesmans, 2000)."], "against_photoemission": "In this design's mean, the insulator's conduction edge over the channel's valence edge is 0.46 eV below the median of 4 series of measurements (whose values span 0.6 eV), and the barrier for holes is 1.09 eV above the median of 6 series of measurements (whose values span 1.0 eV). Without the DFT melt, the insulator's conduction edge over the channel's valence edge is 1.12 eV below the median of 4 series of measurements (whose values span 0.6 eV), and the barrier for holes is 1.76 eV above the median of 6 series of measurements (whose values span 1.0 eV).", "this_stack": {"electron_barrier_ev": 2.149, "hole_barrier_ev": null, "r2scan_gap_at_one_k_point_ev": 0.681}, "mean_of_all_stacks": {"electron_barrier_ev": 1.792, "hole_barrier_ev": null, "percent_with_a_gap": 70.0}, "partly_crystallised": false, "strongest_bragg_peak_of_the_cations": 0.238, "mean_atom_of_the_channel_faces": {"bonds_to_insulator_anions": 1.938, "bonds_to_insulator_cations": 0.125, "bonds_along_the_face": 0.0, "share_with_under_four_bonds": 0.062}, "largest_force_left_ev_angstrom": 0.093, "without_the_dft_melt": {"electron_barrier_ev": null, "hole_barrier_ev": null, "why_null": "On silicon, melts by this potential put the conduction edges of Al₂O₃, AlN and ZrO₂ 0.9 to 1.7 eV below those from internal photoemission, so such melts' barriers are left null where the cations are mostly Al or mostly Zr."}, "share_of_face_bonds_that_outlasted_the_dft_melt": 0.75, "share_of_insulator_bonds_that_outlasted_it": 0.14, "oxygen_oxygen_bonds": 0, "structure_from_learned_potential": {"lattice_angstrom": [[10.88, 0.0, 0.0], [0.0, 10.88, 0.0], [0.0, 0.0, 30.867]], "sites_fractional": [["Si", 0.986, 0.9708, 0.4396], ["Si", 0.2795, 0.2755, 0.4382], ["Si", 0.0277, 0.5116, 0.4458], ["Si", 0.2191, 0.7154, 0.4255], ["Si", 0.505, 0.0329, 0.4437], ["Si", 0.731, 0.2228, 0.44], ["Si", 0.4816, 0.4893, 0.4475], ["Si", 0.7752, 0.7649, 0.4436], ["Si", 0.127, 0.3752, 0.3979], ["Si", 0.3808, 0.1339, 0.3932], ["Si", 0.1233, 0.8764, 0.3922], ["Si", 0.385, 0.6191, 0.3959], ["Si", 0.6268, 0.3799, 0.4012], ["Si", 0.8764, 0.1187, 0.3971], ["Si", 0.6197, 0.8754, 0.4036], ["Si", 0.8792, 0.6189, 0.4004], ["Si", 0.9999, 0.2495, 0.354], ["Si", 0.2542, 0.004, 0.3519], ["Si", 0.9962, 0.7436, 0.3519], ["Si", 0.2488, 0.4992, 0.3523], ["Si", 0.5072, 0.2584, 0.3519], ["Si", 0.7461, 0.9951, 0.3542], ["Si", 0.5034, 0.7548, 0.3542], ["Si", 0.7515, 0.5, 0.3549], ["Si", 0.125, 0.125, 0.3084], ["Si", 0.375, 0.375, 0.3084], ["Si", 0.125, 0.625, 0.3084], ["Si", 0.375, 0.875, 0.3084], ["Si", 0.625, 0.125, 0.3084], ["Si", 0.875, 0.375, 0.3084], ["Si", 0.625, 0.625, 0.3084], ["Si", 0.875, 0.875, 0.3084], ["Si", 0.0, 0.0, 0.2643], ["Si", 0.25, 0.25, 0.2643], ["Si", 0.0, 0.5, 0.2643], ["Si", 0.25, 0.75, 0.2643], ["Si", 0.5, 0.0, 0.2643], ["Si", 0.75, 0.25, 0.2643], ["Si", 0.5, 0.5, 0.2643], ["Si", 0.75, 0.75, 0.2643], ["Si", 0.125, 0.375, 0.2203], ["Si", 0.375, 0.125, 0.2203], ["Si", 0.125, 0.875, 0.2203], ["Si", 0.375, 0.625, 0.2203], ["Si", 0.625, 0.375, 0.2203], ["Si", 0.875, 0.125, 0.2203], ["Si", 0.625, 0.875, 0.2203], ["Si", 0.875, 0.625, 0.2203], ["Si", 0.0, 0.25, 0.1762], ["Si", 0.25, 0.0, 0.1762], ["Si", 0.0, 0.75, 0.1762], ["Si", 0.25, 0.5, 0.1762], ["Si", 0.5, 0.25, 0.1762], ["Si", 0.75, 0.0, 0.1762], ["Si", 0.5, 0.75, 0.1762], ["Si", 0.75, 0.5, 0.1762], ["Si", 0.125, 0.125, 0.1322], ["Si", 0.375, 0.375, 0.1322], ["Si", 0.125, 0.625, 0.1322], ["Si", 0.375, 0.875, 0.1322], ["Si", 0.625, 0.125, 0.1322], ["Si", 0.875, 0.375, 0.1322], ["Si", 0.625, 0.625, 0.1322], ["Si", 0.875, 0.875, 0.1322], ["Si", 0.0009, 0.001, 0.0872], ["Si", 0.2485, 0.2494, 0.088], ["Si", 0.9998, 0.505, 0.0877], ["Si", 0.2443, 0.754, 0.0897], ["Si", 0.504, 0.001, 0.0854], ["Si", 0.7503, 0.248, 0.0873], ["Si", 0.5079, 0.4981, 0.0899], ["Si", 0.7489, 0.7515, 0.0857], ["Si", 0.1277, 0.381, 0.0446], ["Si", 0.3721, 0.1268, 0.0426], ["Si", 0.1226, 0.8741, 0.0425], ["Si", 0.3893, 0.64, 0.0524], ["Si", 0.6358, 0.3828, 0.0433], ["Si", 0.8798, 0.1284, 0.0421], ["Si", 0.6337, 0.88, 0.0377], ["Si", 0.8795, 0.6308, 0.0416], ["Si", 0.9825, 0.2778, 0.9997], ["Si", 0.264, 0.9791, 0.999], ["Si", 0.9898, 0.7656, 0.9942], ["Si", 0.2874, 0.4981, 0.0126], ["Si", 0.4881, 0.2749, 0.0046], ["Si", 0.7889, 0.983, 0.9939], ["Si", 0.4752, 0.7738, 0.0007], ["Si", 0.7786, 0.4891, 0.9964], ["Al", 0.0428, 0.6305, 0.5959], ["Al", 0.0664, 0.3818, 0.7793], ["O", 0.3461, 0.2387, 0.7985], ["Al", 0.2131, 0.1792, 0.8279], ["O", 0.4021, 0.5443, 0.8153], ["O", 0.9519, 0.8769, 0.6869], ["Al", 0.6753, 0.5419, 0.7047], ["O", 0.9616, 0.7208, 0.6319], ["Al", 0.4209, 0.5004, 0.6914], ["Al", 0.9068, 0.2419, 0.6235], ["Al", 0.3638, 0.9039, 0.8345], ["O", 0.3136, 0.06, 0.8428], ["O", 0.2063, 0.9072, 0.7345], ["O", 0.5565, 0.5993, 0.8846], ["O", 0.1893, 0.8618, 0.8254], ["O", 0.4874, 0.7673, 0.6197], ["O", 0.8122, 0.5725, 0.6801], ["O", 0.6831, 0.1314, 0.5491], ["Al", 0.0745, 0.357, 0.8722], ["Al", 0.0459, 0.0096, 0.5378], ["Al", 0.2286, 0.5689, 0.8346], ["O", 0.364, 0.6133, 0.7288], ["Al", 0.7508, 0.0031, 0.5801], ["Al", 0.023, 0.8717, 0.8312], ["O", 0.7068, 0.7981, 0.6646], ["O", 0.8071, 0.2649, 0.4824], ["Al", 0.534, 0.5299, 0.5479], ["Al", 0.1465, 0.6009, 0.9209], ["O", 0.095, 0.4777, 0.5852], ["Al", 0.7051, 0.6353, 0.9054], ["Al", 0.2336, 0.7938, 0.7754], ["Al", 0.7729, 0.3895, 0.86], ["O", 0.6403, 0.0975, 0.6957], ["Al", 0.782, 0.6938, 0.5448], ["Al", 0.4561, 0.6511, 0.7739], ["O", 0.1281, 0.2011, 0.8762], ["O", 0.1979, 0.6749, 0.6048], ["O", 0.9993, 0.4508, 0.4921], ["Al", 0.217, 0.984, 0.5987], ["O", 0.4918, 0.7014, 0.9562], ["O", 0.9637, 0.5123, 0.785], ["Al", 0.1613, 0.1508, 0.93], ["Al", 0.2546, 0.4883, 0.6081], ["O", 0.4179, 0.3935, 0.895], ["Al", 0.6789, 0.1721, 0.648], ["Al", 0.4478, 0.2406, 0.914], ["Al", 0.6092, 0.8811, 0.8526], ["O", 0.558, 0.523, 0.6678], ["O", 0.9594, 0.7305, 0.813], ["O", 0.3342, 0.8809, 0.5824], ["O", 0.9604, 0.9207, 0.8789], ["O", 0.9174, 0.6049, 0.5569], ["O", 0.7943, 0.2869, 0.6646], ["O", 0.8805, 0.3813, 0.9851], ["Al", 0.974, 0.4466, 0.5473], ["O", 0.4207, 0.1794, 0.5532], ["O", 0.8889, 0.874, 0.9765], ["O", 0.7292, 0.5547, 0.9536], ["Al", 0.0449, 0.938, 0.7272], ["O", 0.6201, 0.4018, 0.8249], ["O", 0.453, 0.3754, 0.7333], ["O", 0.5127, 0.9751, 0.8162], ["O", 0.5532, 0.2317, 0.6191], ["O", 0.3886, 0.5668, 0.5756], ["O", 0.386, 0.39, 0.9903], ["Al", 0.4359, 0.6973, 0.9037], ["Al", 0.9673, 0.1249, 0.7683], ["O", 0.2714, 0.5129, 0.6672], ["Al", 0.8242, 0.2001, 0.5322], ["O", 0.5972, 0.3861, 0.5465], ["O", 0.0384, 0.211, 0.9581], ["O", 0.3053, 0.3405, 0.6123], ["O", 0.6075, 0.9809, 0.6206], ["O", 0.4556, 0.8376, 0.877], ["Al", 0.4998, 0.4777, 0.8544], ["O", 0.714, 0.0048, 0.8673], ["O", 0.1692, 0.4102, 0.8276], ["O", 0.0648, 0.9901, 0.4829], ["O", 0.7501, 0.7087, 0.4908], ["O", 0.2913, 0.6316, 0.8874], ["O", 0.1962, 0.4027, 0.7408], ["Al", 0.8599, 0.7266, 0.681], ["O", 0.0781, 0.5974, 0.8676], ["O", 0.1758, 0.9408, 0.6543], ["O", 0.3417, 0.0705, 0.6291], ["O", 0.6503, 0.6317, 0.572], ["O", 0.3729, 0.8794, 0.9902], ["O", 0.3773, 0.3824, 0.4537], ["Al", 0.2944, 0.4049, 0.9352], ["O", 0.1937, 0.0744, 0.5515], ["O", 0.8442, 0.7322, 0.7406], ["O", 0.7569, 0.8368, 0.5752], ["O", 0.0527, 0.2427, 0.6433], ["Al", 0.8186, 0.9194, 0.9029], ["O", 0.877, 0.8739, 0.4511], ["O", 0.9866, 0.9655, 0.7825], ["O", 0.1854, 0.6395, 0.7833], ["O", 0.2048, 0.0134, 0.9528], ["Al", 0.4647, 0.1269, 0.8219], ["O", 0.7991, 0.5535, 0.8673], ["Al", 0.3498, 0.7191, 0.5924], ["O", 0.6668, 0.9191, 0.7417], ["O", 0.543, 0.2218, 0.9587], ["O", 0.2603, 0.1727, 0.7089], ["Al", 0.5697, 0.2398, 0.5599], ["O", 0.5098, 0.5605, 0.4916], ["O", 0.0303, 0.0938, 0.7165], ["Al", 0.5828, 0.3462, 0.7707], ["Al", 0.6464, 0.753, 0.6127], ["Al", 0.3899, 0.2147, 0.6094], ["Al", 0.318, 0.2915, 0.7454], ["O", 0.9314, 0.3733, 0.8483], ["Al", 0.9782, 0.6576, 0.7604], ["Al", 0.8267, 0.3074, 0.7199], ["O", 0.9847, 0.3208, 0.7297], ["Al", 0.6718, 0.0809, 0.7519], ["Al", 0.0977, 0.2289, 0.6959], ["O", 0.6682, 0.7719, 0.8183], ["O", 0.0538, 0.6953, 0.9541], ["Al", 0.2919, 0.0045, 0.6906], ["O", 0.0849, 0.2115, 0.793], ["O", 0.444, 0.9343, 0.6834], ["O", 0.6053, 0.6426, 0.748], ["O", 0.1408, 0.4275, 0.9174], ["O", 0.7551, 0.0359, 0.9445], ["O", 0.1295, 0.6271, 0.4539], ["Al", 0.6163, 0.9318, 0.6847], ["O", 0.8942, 0.0575, 0.5438], ["O", 0.8128, 0.1683, 0.7568], ["Al", 0.0388, 0.8616, 0.6388], ["O", 0.2613, 0.5517, 0.9636], ["O", 0.7174, 0.7941, 0.9036], ["O", 0.6198, 0.1277, 0.4549], ["O", 0.7045, 0.4007, 0.738], ["Al", 0.9405, 0.5808, 0.8392], ["O", 0.737, 0.2775, 0.8957], ["O", 0.2362, 0.2078, 0.4814], ["O", 0.5751, 0.1848, 0.7803], ["O", 0.0632, 0.9149, 0.5851], ["Al", 0.7033, 0.7712, 0.7651], ["Al", 0.4498, 0.9327, 0.6227], ["Al", 0.2057, 0.5652, 0.7204], ["O", 0.3884, 0.7912, 0.7896], ["Al", 0.6789, 0.1337, 0.9005], ["O", 0.2985, 0.2375, 0.9351], ["O", 0.8969, 0.31, 0.5684], ["O", 0.0721, 0.6548, 0.714], ["Al", 0.3182, 0.1123, 0.5156], ["O", 0.8116, 0.1044, 0.6208], ["O", 0.5252, 0.1601, 0.8753], ["O", 0.4169, 0.0135, 0.4854]]}, "structure_after_r2scan_melt": {"lattice_angstrom": [[10.88, 0.0, 0.0], [0.0, 10.88, 0.0], [0.0, 0.0, 30.867]], "sites_fractional": [["Si", 0.9803, 0.9662, 0.4403], ["Si", 0.2817, 0.2866, 0.447], ["Si", 0.0203, 0.5248, 0.4413], ["Si", 0.2214, 0.7141, 0.4238], ["Si", 0.5248, 0.0245, 0.4399], ["Si", 0.7381, 0.2287, 0.436], ["Si", 0.4934, 0.4917, 0.4476], ["Si", 0.7767, 0.7525, 0.4405], ["Si", 0.1313, 0.3783, 0.4005], ["Si", 0.3769, 0.1349, 0.4015], ["Si", 0.1286, 0.88, 0.3934], ["Si", 0.3925, 0.6208, 0.397], ["Si", 0.6284, 0.3838, 0.3999], ["Si", 0.8839, 0.1205, 0.3965], ["Si", 0.6268, 0.8697, 0.4013], ["Si", 0.8806, 0.6218, 0.3938], ["Si", 0.0059, 0.2529, 0.3552], ["Si", 0.2558, 0.0094, 0.3536], ["Si", 0.9994, 0.7515, 0.3511], ["Si", 0.2482, 0.5012, 0.3532], ["Si", 0.5021, 0.2566, 0.3535], ["Si", 0.7499, 0.9952, 0.3534], ["Si", 0.504, 0.7572, 0.3525], ["Si", 0.748, 0.5002, 0.3525], ["Si", 0.125, 0.125, 0.3084], ["Si", 0.375, 0.375, 0.3084], ["Si", 0.125, 0.625, 0.3084], ["Si", 0.375, 0.875, 0.3084], ["Si", 0.625, 0.125, 0.3084], ["Si", 0.875, 0.375, 0.3084], ["Si", 0.625, 0.625, 0.3084], ["Si", 0.875, 0.875, 0.3084], ["Si", 0.0, 0.0, 0.2643], ["Si", 0.25, 0.25, 0.2643], ["Si", 0.0, 0.5, 0.2643], ["Si", 0.25, 0.75, 0.2643], ["Si", 0.5, 0.0, 0.2643], ["Si", 0.75, 0.25, 0.2643], ["Si", 0.5, 0.5, 0.2643], ["Si", 0.75, 0.75, 0.2643], ["Si", 0.125, 0.375, 0.2203], ["Si", 0.375, 0.125, 0.2203], ["Si", 0.125, 0.875, 0.2203], ["Si", 0.375, 0.625, 0.2203], ["Si", 0.625, 0.375, 0.2203], ["Si", 0.875, 0.125, 0.2203], ["Si", 0.625, 0.875, 0.2203], ["Si", 0.875, 0.625, 0.2203], ["Si", 0.0, 0.25, 0.1762], ["Si", 0.25, 0.0, 0.1762], ["Si", 0.0, 0.75, 0.1762], ["Si", 0.25, 0.5, 0.1762], ["Si", 0.5, 0.25, 0.1762], ["Si", 0.75, 0.0, 0.1762], ["Si", 0.5, 0.75, 0.1762], ["Si", 0.75, 0.5, 0.1762], ["Si", 0.125, 0.125, 0.1322], ["Si", 0.375, 0.375, 0.1322], ["Si", 0.125, 0.625, 0.1322], ["Si", 0.375, 0.875, 0.1322], ["Si", 0.625, 0.125, 0.1322], ["Si", 0.875, 0.375, 0.1322], ["Si", 0.625, 0.625, 0.1322], ["Si", 0.875, 0.875, 0.1322], ["Si", 0.0036, 0.999, 0.0865], ["Si", 0.2494, 0.2454, 0.0875], ["Si", 0.9999, 0.4996, 0.0885], ["Si", 0.2491, 0.7518, 0.0886], ["Si", 0.4967, 0.0088, 0.0854], ["Si", 0.7521, 0.2432, 0.0863], ["Si", 0.5025, 0.5009, 0.0887], ["Si", 0.75, 0.7505, 0.0876], ["Si", 0.1286, 0.3788, 0.0441], ["Si", 0.3598, 0.1199, 0.0378], ["Si", 0.1232, 0.8674, 0.0418], ["Si", 0.3813, 0.6349, 0.0456], ["Si", 0.624, 0.3709, 0.0432], ["Si", 0.8862, 0.1232, 0.0393], ["Si", 0.6325, 0.8904, 0.0435], ["Si", 0.87, 0.6212, 0.0441], ["Si", 0.9893, 0.2725, 0.9969], ["Si", 0.2503, 0.9719, 0.9906], ["Si", 0.9816, 0.7538, 0.9995], ["Si", 0.2754, 0.4933, 0.0055], ["Si", 0.475, 0.2723, 0.0008], ["Si", 0.7863, 0.9762, 0.9953], ["Si", 0.5221, 0.7508, 0.0047], ["Si", 0.7693, 0.4739, 0.0009], ["Al", 0.9377, 0.2454, 0.6849], ["Al", 0.7804, 0.2175, 0.7466], ["O", 0.0477, 0.307, 0.853], ["Al", 0.1006, 0.5025, 0.7417], ["O", 0.7318, 0.9319, 0.6342], ["O", 0.8064, 0.3304, 0.7045], ["Al", 0.2075, 0.2156, 0.7216], ["O", 0.4883, 0.9916, 0.702], ["Al", 0.5397, 0.2368, 0.5885], ["Al", 0.9434, 0.5707, 0.662], ["Al", 0.4572, 0.8434, 0.7928], ["O", 0.4944, 0.7369, 0.7477], ["O", 0.2109, 0.0604, 0.6986], ["O", 0.3785, 0.7506, 0.8923], ["O", 0.9711, 0.0652, 0.8923], ["O", 0.4813, 0.5696, 0.5793], ["O", 0.7498, 0.5269, 0.5499], ["O", 0.6361, 0.725, 0.5793], ["Al", 0.2155, 0.2875, 0.8625], ["Al", 0.7833, 0.2259, 0.5334], ["Al", 0.7026, 0.4643, 0.6925], ["O", 0.8119, 0.6777, 0.8048], ["Al", 0.7137, 0.8689, 0.579], ["Al", 0.8166, 0.0077, 0.8939], ["O", 0.7896, 0.0181, 0.7694], ["O", 0.7927, 0.2759, 0.4816], ["Al", 0.8769, 0.5977, 0.5228], ["Al", 0.7154, 0.7381, 0.8428], ["O", 0.7094, 0.8555, 0.7112], ["Al", 0.6445, 0.6452, 0.9427], ["Al", 0.2472, 0.7532, 0.8562], ["Al", 0.9722, 0.2317, 0.8964], ["O", 0.073, 0.921, 0.6225], ["Al", 0.0111, 0.7865, 0.6019], ["Al", 0.8673, 0.5685, 0.7707], ["O", 0.1822, 0.3671, 0.7491], ["O", 0.0488, 0.4811, 0.6267], ["O", 0.5428, 0.5647, 0.4902], ["Al", 0.1158, 0.9418, 0.6748], ["O", 0.5524, 0.7826, 0.9504], ["O", 0.5497, 0.2646, 0.8697], ["Al", 0.0954, 0.5814, 0.9204], ["Al", 0.8365, 0.8624, 0.6722], ["O", 0.3093, 0.3708, 0.8256], ["Al", 0.7622, 0.4301, 0.5955], ["Al", 0.4615, 0.3894, 0.8459], ["Al", 0.215, 0.0329, 0.8048], ["O", 0.2449, 0.8388, 0.6884], ["O", 0.4427, 0.5013, 0.8928], ["O", 0.8598, 0.3223, 0.5713], ["O", 0.7343, 0.1002, 0.8568], ["O", 0.9556, 0.501, 0.487], ["O", 0.9174, 0.7309, 0.6494], ["O", 0.8764, 0.3722, 0.9917], ["Al", 0.585, 0.7501, 0.7002], ["O", 0.9136, 0.1665, 0.6385], ["O", 0.8766, 0.8549, 0.9859], ["O", 0.746, 0.5153, 0.9475], ["Al", 0.5598, 0.9707, 0.6393], ["O", 0.3395, 0.7112, 0.8101], ["O", 0.5585, 0.386, 0.6861], ["O", 0.2703, 0.1685, 0.774], ["O", 0.7194, 0.5084, 0.7511], ["O", 0.1234, 0.2594, 0.5872], ["O", 0.376, 0.3889, 0.9832], ["Al", 0.2483, 0.6852, 0.6669], ["Al", 0.4308, 0.8729, 0.9252], ["O", 0.1665, 0.6918, 0.6156], ["Al", 0.5866, 0.0215, 0.5298], ["O", 0.5604, 0.9599, 0.5811], ["O", 0.7552, 0.0139, 0.9456], ["O", 0.3068, 0.4023, 0.6404], ["O", 0.5265, 0.1465, 0.6374], ["O", 0.3336, 0.2761, 0.9056], ["Al", 0.4926, 0.6493, 0.8645], ["O", 0.4534, 0.0148, 0.9014], ["O", 0.9442, 0.5491, 0.7188], ["O", 0.0119, 0.9689, 0.4908], ["O", 0.7792, 0.6951, 0.4896], ["O", 0.1327, 0.647, 0.8684], ["O", 0.8101, 0.4886, 0.6452], ["Al", 0.0615, 0.4782, 0.8495], ["O", 0.0322, 0.6866, 0.957], ["O", 0.3829, 0.4916, 0.7438], ["O", 0.3928, 0.2988, 0.5683], ["O", 0.8975, 0.1138, 0.5478], ["O", 0.3601, 0.8753, 0.9778], ["O", 0.3901, 0.3877, 0.4598], ["Al", 0.8037, 0.4559, 0.8958], ["O", 0.618, 0.3696, 0.5998], ["O", 0.016, 0.5163, 0.7937], ["O", 0.8862, 0.8553, 0.5708], ["O", 0.3946, 0.6057, 0.6602], ["Al", 0.4659, 0.1737, 0.9078], ["O", 0.8639, 0.8737, 0.4402], ["O", 0.9351, 0.1674, 0.7353], ["O", 0.1973, 0.9036, 0.8549], ["O", 0.0378, 0.2466, 0.9483], ["Al", 0.3471, 0.3288, 0.7707], ["O", 0.6566, 0.6509, 0.8868], ["Al", 0.8928, 0.9634, 0.5292], ["O", 0.1783, 0.4411, 0.8927], ["O", 0.5291, 0.2143, 0.9577], ["O", 0.1725, 0.5925, 0.7031], ["Al", 0.5318, 0.6637, 0.6263], ["O", 0.231, 0.4658, 0.5612], ["O", 0.6469, 0.1527, 0.7208], ["Al", 0.4258, 0.6113, 0.7763], ["Al", 0.5231, 0.22, 0.6907], ["Al", 0.3198, 0.4335, 0.9232], ["Al", 0.9495, 0.0135, 0.7534], ["O", 0.7777, 0.8832, 0.8568], ["Al", 0.7079, 0.2617, 0.8541], ["Al", 0.3987, 0.45, 0.689], ["O", 0.5103, 0.3325, 0.7891], ["Al", 0.6338, 0.9946, 0.7354], ["Al", 0.3304, 0.9586, 0.7176], ["O", 0.8221, 0.2908, 0.8968], ["O", 0.1826, 0.0097, 0.9454], ["Al", 0.2364, 0.3015, 0.5468], ["O", 0.0989, 0.2787, 0.6799], ["O", 0.5156, 0.5427, 0.8175], ["O", 0.6326, 0.6169, 0.674], ["O", 0.9522, 0.5149, 0.8923], ["O", 0.6146, 0.6271, 0.998], ["O", 0.1304, 0.6294, 0.4518], ["Al", 0.9642, 0.2024, 0.5885], ["O", 0.7301, 0.9474, 0.5246], ["O", 0.7059, 0.4367, 0.8501], ["Al", 0.1186, 0.5675, 0.5835], ["O", 0.2264, 0.5426, 0.9584], ["O", 0.5744, 0.9654, 0.7876], ["O", 0.6347, 0.1249, 0.4484], ["O", 0.3728, 0.271, 0.7098], ["Al", 0.6446, 0.4248, 0.7938], ["O", 0.5582, 0.7754, 0.8325], ["O", 0.2218, 0.2518, 0.4942], ["O", 0.3295, 0.9342, 0.7738], ["O", 0.6264, 0.1734, 0.5451], ["Al", 0.1366, 0.0157, 0.8913], ["Al", 0.3797, 0.4517, 0.5906], ["Al", 0.152, 0.3559, 0.6352], ["O", 0.0684, 0.9946, 0.7864], ["Al", 0.708, 0.9891, 0.8179], ["O", 0.2057, 0.1256, 0.8561], ["O", 0.9938, 0.6469, 0.5608], ["O", 0.9651, 0.9271, 0.7032], ["Al", 0.607, 0.6043, 0.541], ["O", 0.5123, 0.81, 0.6518], ["O", 0.7399, 0.2815, 0.7957], ["O", 0.4835, 0.987, 0.489]]}, "structure_after_r2scan": {"lattice_angstrom": [[10.88, 0.0, 0.0], [0.0, 10.88, 0.0], [0.0, 0.0, 30.867]], "sites_fractional": [["Si", 0.9765, 0.9668, 0.4406], ["Si", 0.277, 0.2825, 0.4474], ["Si", 0.0186, 0.5239, 0.4414], ["Si", 0.2209, 0.7149, 0.4232], ["Si", 0.5209, 0.0212, 0.4405], ["Si", 0.7341, 0.2274, 0.4372], ["Si", 0.4914, 0.4861, 0.448], ["Si", 0.7741, 0.7514, 0.4409], ["Si", 0.1282, 0.3746, 0.4016], ["Si", 0.3738, 0.132, 0.401], ["Si", 0.1248, 0.8813, 0.3942], ["Si", 0.3898, 0.6169, 0.3973], ["Si", 0.6256, 0.3784, 0.3993], ["Si", 0.8816, 0.1218, 0.3971], ["Si", 0.6219, 0.8655, 0.4006], ["Si", 0.8786, 0.6195, 0.3945], ["Si", 0.0039, 0.2516, 0.3541], ["Si", 0.2551, 0.0071, 0.3533], ["Si", 0.9991, 0.7487, 0.3509], ["Si", 0.248, 0.4979, 0.3537], ["Si", 0.4992, 0.253, 0.3539], ["Si", 0.7488, 0.9953, 0.3541], ["Si", 0.5013, 0.7511, 0.3527], ["Si", 0.7486, 0.4978, 0.3525], ["Si", 0.125, 0.125, 0.3084], ["Si", 0.375, 0.375, 0.3084], ["Si", 0.125, 0.625, 0.3084], ["Si", 0.375, 0.875, 0.3084], ["Si", 0.625, 0.125, 0.3084], ["Si", 0.875, 0.375, 0.3084], ["Si", 0.625, 0.625, 0.3084], ["Si", 0.875, 0.875, 0.3084], ["Si", 0.0, 0.0, 0.2643], ["Si", 0.25, 0.25, 0.2643], ["Si", 0.0, 0.5, 0.2643], ["Si", 0.25, 0.75, 0.2643], ["Si", 0.5, 0.0, 0.2643], ["Si", 0.75, 0.25, 0.2643], ["Si", 0.5, 0.5, 0.2643], ["Si", 0.75, 0.75, 0.2643], ["Si", 0.125, 0.375, 0.2203], ["Si", 0.375, 0.125, 0.2203], ["Si", 0.125, 0.875, 0.2203], ["Si", 0.375, 0.625, 0.2203], ["Si", 0.625, 0.375, 0.2203], ["Si", 0.875, 0.125, 0.2203], ["Si", 0.625, 0.875, 0.2203], ["Si", 0.875, 0.625, 0.2203], ["Si", 0.0, 0.25, 0.1762], ["Si", 0.25, 0.0, 0.1762], ["Si", 0.0, 0.75, 0.1762], ["Si", 0.25, 0.5, 0.1762], ["Si", 0.5, 0.25, 0.1762], ["Si", 0.75, 0.0, 0.1762], ["Si", 0.5, 0.75, 0.1762], ["Si", 0.75, 0.5, 0.1762], ["Si", 0.125, 0.125, 0.1322], ["Si", 0.375, 0.375, 0.1322], ["Si", 0.125, 0.625, 0.1322], ["Si", 0.375, 0.875, 0.1322], ["Si", 0.625, 0.125, 0.1322], ["Si", 0.875, 0.375, 0.1322], ["Si", 0.625, 0.625, 0.1322], ["Si", 0.875, 0.875, 0.1322], ["Si", 0.0018, 0.9996, 0.0864], ["Si", 0.2481, 0.2477, 0.0875], ["Si", 0.0005, 0.5006, 0.0884], ["Si", 0.2461, 0.7536, 0.0883], ["Si", 0.4944, 0.0079, 0.0856], ["Si", 0.7515, 0.2439, 0.0858], ["Si", 0.5023, 0.5005, 0.0884], ["Si", 0.7484, 0.7524, 0.0879], ["Si", 0.1256, 0.3759, 0.044], ["Si", 0.3576, 0.1228, 0.0385], ["Si", 0.1213, 0.8697, 0.0414], ["Si", 0.3793, 0.6353, 0.0466], ["Si", 0.6219, 0.3713, 0.0435], ["Si", 0.8826, 0.1226, 0.0388], ["Si", 0.6329, 0.8907, 0.0437], ["Si", 0.8704, 0.62, 0.045], ["Si", 0.9861, 0.2753, 0.9965], ["Si", 0.2478, 0.974, 0.9911], ["Si", 0.9814, 0.7509, 0.0], ["Si", 0.2726, 0.4922, 0.0066], ["Si", 0.4726, 0.2718, 0.0008], ["Si", 0.7855, 0.971, 0.9942], ["Si", 0.5243, 0.7457, 0.0058], ["Si", 0.7669, 0.4764, 0.0014], ["Al", 0.9299, 0.2416, 0.6847], ["Al", 0.7718, 0.2118, 0.7462], ["O", 0.0437, 0.3059, 0.853], ["Al", 0.093, 0.4986, 0.7419], ["O", 0.7231, 0.9259, 0.6345], ["O", 0.7964, 0.323, 0.7027], ["Al", 0.2003, 0.2145, 0.7219], ["O", 0.4797, 0.987, 0.7009], ["Al", 0.5339, 0.2337, 0.5889], ["Al", 0.9376, 0.568, 0.6622], ["Al", 0.4527, 0.8419, 0.7937], ["O", 0.4857, 0.7364, 0.7473], ["O", 0.201, 0.0592, 0.6984], ["O", 0.3731, 0.748, 0.8912], ["O", 0.9691, 0.0612, 0.8914], ["O", 0.4748, 0.5632, 0.5803], ["O", 0.7488, 0.5278, 0.5503], ["O", 0.6305, 0.7187, 0.5801], ["Al", 0.2093, 0.283, 0.8644], ["Al", 0.7767, 0.2219, 0.5342], ["Al", 0.6957, 0.4599, 0.6917], ["O", 0.8043, 0.6736, 0.8044], ["Al", 0.7084, 0.8627, 0.5799], ["Al", 0.8139, 0.0046, 0.8938], ["O", 0.7848, 0.0186, 0.7693], ["O", 0.7853, 0.2775, 0.4828], ["Al", 0.8739, 0.5969, 0.5219], ["Al", 0.7116, 0.7355, 0.8428], ["O", 0.6999, 0.8528, 0.7123], ["Al", 0.6421, 0.6405, 0.9432], ["Al", 0.2402, 0.7483, 0.8551], ["Al", 0.9678, 0.2298, 0.8965], ["O", 0.0666, 0.9205, 0.6211], ["Al", 0.0045, 0.783, 0.6021], ["Al", 0.861, 0.5637, 0.7705], ["O", 0.1766, 0.3636, 0.7494], ["O", 0.0449, 0.4786, 0.6277], ["O", 0.5406, 0.5544, 0.4912], ["Al", 0.1071, 0.9409, 0.6738], ["O", 0.5436, 0.7735, 0.9511], ["O", 0.546, 0.2611, 0.8698], ["Al", 0.0946, 0.5777, 0.921], ["Al", 0.8283, 0.861, 0.6729], ["O", 0.3025, 0.3671, 0.8271], ["Al", 0.7568, 0.427, 0.5954], ["Al", 0.4573, 0.3864, 0.846], ["Al", 0.2101, 0.0351, 0.8047], ["O", 0.2379, 0.8379, 0.6879], ["O", 0.4369, 0.4995, 0.8922], ["O", 0.8548, 0.3182, 0.5723], ["O", 0.7297, 0.0993, 0.857], ["O", 0.9584, 0.4994, 0.4881], ["O", 0.911, 0.7274, 0.6496], ["O", 0.8765, 0.3762, 0.9914], ["Al", 0.5768, 0.7485, 0.7005], ["O", 0.9129, 0.1587, 0.639], ["O", 0.8772, 0.8529, 0.9853], ["O", 0.7394, 0.5081, 0.9472], ["Al", 0.5499, 0.9675, 0.6391], ["O", 0.3343, 0.707, 0.8098], ["O", 0.5494, 0.3814, 0.6852], ["O", 0.266, 0.1666, 0.7734], ["O", 0.7135, 0.5011, 0.7508], ["O", 0.118, 0.2552, 0.5869], ["O", 0.375, 0.3902, 0.9832], ["Al", 0.2417, 0.6834, 0.6674], ["Al", 0.4266, 0.8706, 0.9253], ["O", 0.159, 0.6906, 0.6159], ["Al", 0.5798, 0.0155, 0.5308], ["O", 0.5488, 0.9524, 0.5815], ["O", 0.7512, 0.0096, 0.9451], ["O", 0.3009, 0.3964, 0.6403], ["O", 0.5214, 0.1418, 0.6374], ["O", 0.3301, 0.271, 0.9065], ["Al", 0.4869, 0.6445, 0.8647], ["O", 0.4518, 0.0122, 0.9026], ["O", 0.9388, 0.543, 0.719], ["O", 0.0058, 0.9685, 0.4918], ["O", 0.78, 0.6963, 0.4901], ["O", 0.1303, 0.6384, 0.8676], ["O", 0.8034, 0.4887, 0.6451], ["Al", 0.057, 0.4793, 0.8497], ["O", 0.0308, 0.6836, 0.9571], ["O", 0.3752, 0.4892, 0.7431], ["O", 0.3868, 0.2918, 0.5683], ["O", 0.8917, 0.1102, 0.5477], ["O", 0.3583, 0.8797, 0.9776], ["O", 0.385, 0.384, 0.4601], ["Al", 0.8012, 0.4528, 0.8961], ["O", 0.6115, 0.3666, 0.5995], ["O", 0.0105, 0.5142, 0.7944], ["O", 0.8787, 0.8467, 0.5709], ["O", 0.3863, 0.603, 0.6593], ["Al", 0.4635, 0.1704, 0.9085], ["O", 0.8598, 0.8738, 0.4399], ["O", 0.9283, 0.1652, 0.7345], ["O", 0.1858, 0.8972, 0.8559], ["O", 0.0342, 0.2473, 0.948], ["Al", 0.3393, 0.3273, 0.7713], ["O", 0.6525, 0.6496, 0.8877], ["Al", 0.886, 0.9578, 0.5296], ["O", 0.1745, 0.4354, 0.8945], ["O", 0.5294, 0.2129, 0.9581], ["O", 0.1628, 0.591, 0.7033], ["Al", 0.5244, 0.6608, 0.6262], ["O", 0.2253, 0.4641, 0.5614], ["O", 0.6376, 0.1482, 0.7205], ["Al", 0.4193, 0.6079, 0.7755], ["Al", 0.5153, 0.2187, 0.6901], ["Al", 0.318, 0.4292, 0.9241], ["Al", 0.9447, 0.0126, 0.7524], ["O", 0.7727, 0.8812, 0.8566], ["Al", 0.7058, 0.2599, 0.8538], ["Al", 0.3929, 0.4468, 0.6881], ["O", 0.5023, 0.3307, 0.7897], ["Al", 0.6252, 0.9913, 0.7351], ["Al", 0.3221, 0.9556, 0.7178], ["O", 0.8178, 0.2888, 0.8969], ["O", 0.1777, 0.0076, 0.9462], ["Al", 0.2312, 0.2974, 0.5466], ["O", 0.0906, 0.2781, 0.6809], ["O", 0.5126, 0.54, 0.8171], ["O", 0.6241, 0.6136, 0.674], ["O", 0.9489, 0.5149, 0.8929], ["O", 0.6203, 0.6253, 0.9991], ["O", 0.129, 0.6303, 0.4512], ["Al", 0.96, 0.1978, 0.5889], ["O", 0.7223, 0.9413, 0.5256], ["O", 0.7067, 0.4345, 0.8492], ["Al", 0.113, 0.5652, 0.5841], ["O", 0.2307, 0.5433, 0.9583], ["O", 0.5687, 0.9628, 0.7878], ["O", 0.6322, 0.121, 0.4495], ["O", 0.3643, 0.2686, 0.7089], ["Al", 0.6402, 0.4212, 0.7939], ["O", 0.5535, 0.7725, 0.8326], ["O", 0.2177, 0.2469, 0.4943], ["O", 0.3255, 0.9337, 0.7752], ["O", 0.6229, 0.1693, 0.546], ["Al", 0.1327, 0.0111, 0.8916], ["Al", 0.3714, 0.4459, 0.5905], ["Al", 0.1452, 0.3507, 0.6353], ["O", 0.0677, 0.9946, 0.7841], ["Al", 0.7045, 0.9874, 0.818], ["O", 0.2005, 0.1214, 0.8565], ["O", 0.9909, 0.6439, 0.5603], ["O", 0.9561, 0.9275, 0.7021], ["Al", 0.6006, 0.5963, 0.5422], ["O", 0.5082, 0.8083, 0.6515], ["O", 0.7359, 0.277, 0.7955], ["O", 0.4771, 0.9865, 0.4892]]}, "definitions": "The barrier for holes is the channel's valence edge less the insulator's, and that for electrons is the insulator's conduction edge less the channel's. By our own rule, the glass's valence edge passes over one filled level for every 20 anions, which in oxides usually puts it 0.2 to 0.7 eV under the highest, and with nitrogen can put it further. Its conduction edge passes over up to as many empty levels that are spread over fewer than ten atoms.", "notes_on_the_results": {"why_null": "The main method's barriers for holes are left null, as their mean misses the measurements on this pair by over 1 eV. So are any other method's that miss by as much, and any estimate that is made from them."}, "run_times": ["r²SCAN and HSE06 on the channel's crystal in our DFT code (8 atoms): 26 s on 16 vCPUs (Intel Xeon).", "melt, quench and vibrations of the glass with PET-MAD, 6 runs (125 atoms): 1,840 to 2,189 s each on 4 vCPUs (Intel Xeon).", "r²SCAN relaxation of the glass in our DFT code, 6 runs (125 atoms): 111 to 282 s each on 16 vCPUs (AMD EPYC, Intel Xeon).", "levels of the glass in our DFT code, once with HSE06 and twice with dielectric-dependent PBE0, 6 runs (125 atoms): 141 to 354 s each on 16 vCPUs (AMD EPYC, Intel Xeon).", "melt and quench of the insulator on the channel with PET-MAD, 10 runs (239 atoms): 743 to 2,150 s each on 16 vCPUs (AMD EPYC, Intel Xeon).", "r²SCAN dynamics of the stack in our DFT code, 390 runs (239 atoms): 314 to 3,130 s each on 16 vCPUs (AMD EPYC, Intel Xeon).", "r²SCAN relaxation of the stack in our DFT code, 20 runs (239 atoms): 70 to 174 s each on 16 vCPUs (AMD EPYC, Intel Xeon)."]}